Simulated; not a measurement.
{"formula": "Ca2NiSn6", "space_group": "Amm2", "property": "Mössbauer parameters", "of": {"nucleus": "119Sn"}, "method": {"name": "r²SCAN", "program": "dft", "known_error": "In our tests its isomer shifts missed 27 measured ones by 0.12 mm/s on average, and its splittings were typically a quarter off, and too large for tin(II)."}, "notes": ["The parameters are for atoms at rest. Velocities are for the γ ray of 23.87 keV. The splitting has the sign of eQVzz, for the excited level's tabulated quadrupole moment Q of −132 mb (Stone, IAEA, INDC(NDS)-0833, 2021). A site's number counts its element's sites in the structure's order.", "The isomer shift is against CaSnO₃ or SnO₂, from the density at the nucleus by a straight line that is fitted to the measured shifts of 27 sites. How well it ranks similar crystals hasn't been tested.", "Spin–orbit coupling is left out, which can move the gradients at and beside Sn. In our tests it moved some heavy elements' by next to nothing, and Bi's in Bi₂Se₃ by over half.", "The remaining notes are on the crystal's structure and ground state.", "r²SCAN puts grey tin, the reference for Sn, about 0.1 eV per atom too far below white tin, the metal (against the real difference in Mehl et al., arXiv:2010.07168). So a metal's formation energy can be about 0.1 eV too high for each Sn atom, as our fit to measured intermetallics also finds, with a wide scatter. That changes its energy above the hull only where elemental Sn is a competing phase."], "structure": {"cell": {"a": 4.456, "b": 4.415, "c": 23.9}, "sites": [["Ca", "2a", 0, 0, 0], ["Ca", "2a", 0, 0, 0.3387], ["Ni", "2b", 0.5, 0, 0.5576], ["Sn", "2a", 0, 0, 0.6097], ["Sn", "2a", 0, 0, 0.7307], ["Sn", "2b", 0.5, 0, 0.1102], ["Sn", "2b", 0.5, 0, 0.2319], ["Sn", "2b", 0.5, 0, 0.454], ["Sn", "2b", 0.5, 0, 0.8785]], "relaxed_in": "r²SCAN", "starting_structure": "a calculated one from the Alexandria database"}, "values": {"sites": {"Sn1": {"isomer_shift_mm_per_s": 2.01, "quadrupole_splitting_mm_per_s": -1.39, "Vzz_1e21_V_per_m2": 16.7, "asymmetry": 0.16, "Vzz_axis": "along b"}, "Sn2": {"isomer_shift_mm_per_s": 2.34, "quadrupole_splitting_mm_per_s": 0.93, "Vzz_1e21_V_per_m2": -10.9, "asymmetry": 0.38, "Vzz_axis": "along c (towards a neighbouring Sn)"}, "Sn3": {"isomer_shift_mm_per_s": 2.03, "quadrupole_splitting_mm_per_s": -1.36, "Vzz_1e21_V_per_m2": 16.4, "asymmetry": 0.01, "Vzz_axis": "along a"}, "Sn4": {"isomer_shift_mm_per_s": 2.33, "quadrupole_splitting_mm_per_s": 0.88, "Vzz_1e21_V_per_m2": -9.9, "asymmetry": 0.64, "Vzz_axis": "along c (towards a neighbouring Sn)"}, "Sn5": {"isomer_shift_mm_per_s": 1.91, "quadrupole_splitting_mm_per_s": 0.51, "Vzz_1e21_V_per_m2": -6.01, "asymmetry": 0.44, "Vzz_axis": "along c (towards a neighbouring Ni)"}, "Sn6": {"isomer_shift_mm_per_s": 2.25, "quadrupole_splitting_mm_per_s": 0.64, "Vzz_1e21_V_per_m2": -7.73, "asymmetry": 0.14, "Vzz_axis": "along a"}}, "mean_isomer_shift_mm_per_s": 2.14}, "ground_state": {"method": "r²SCAN", "program": "dft", "energy_above_hull_meV_per_atom": 42, "magnetic_order": "none"}, "notes_on_the_results": {"notes": ["By Löwdin's projections, Sn1's valence shell holds 1.44 s and 2.73 p electrons, of which the p orbital along the axis of Vzz holds 0.82 electrons, and the two across it 0.96 each on average; Sn2's valence shell holds 1.51 s and 2.57 p electrons, of which the p orbital along the axis of Vzz holds 0.94 electrons, and the two across it 0.82 each on average; Sn3's valence shell holds 1.45 s and 2.71 p electrons, of which the p orbital along the axis of Vzz holds 0.81 electrons, and the two across it 0.95 each on average. These counts move charge from anions to cations, so they compare only between sites with like neighbours, and to about 0.03 electron. In our tests an imbalance of under 0.2 electron followed the gradient poorly. In a few test crystals an s electron was worth about +3.6 mm/s of shift, and a p electron −0.4."]}, "run_times": {"this_property": ["r²SCAN single point with electric field gradients, 2 runs (9 atoms): 23 s (800 k-points) and 50 s (1,760 k-points) on 16 vCPUs (AMD EPYC).", "r²SCAN single point (9 atoms, 495 k-points): 85 s on 4 vCPUs (AMD EPYC).", "Together these used 25 vCPU-minutes."]}}